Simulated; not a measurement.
{"formula": "Ca3InAs3", "space_group": "Pnma", "property": "refractive index and optical absorption", "method": {"name": "r²SCAN+rVV10 by independent particles, moved to HSE06's gap, without excitons, local fields, phonons or spin–orbit coupling", "program": "dft", "known_error": "In our tests on 54 crystals with direct gaps over 1.2 eV, it missed the refractive index measured below the gap by 3% on average, while Abbe numbers were about a quarter too high, and absorption near the edge was often only half the measured."}, "notes": ["The onsets share the error of HSE06's gap. In our tests on 150 semiconductors to which it gave 1 to 4 eV, HSE06 missed the measured gap by 0.3 eV on average, and was up to about 1 eV too narrow in ionic ones."], "caution": "Some of these results are doubtful; see the notes after them.", "structure": {"cell": {"a": 12.276, "b": 4.255, "c": 13.707}, "sites": [["Ca", "4c", 0.0619, 0.25, 0.1053], ["Ca", "4c", 0.2694, 0.25, 0.2871], ["Ca", "4c", 0.3448, 0.25, 0.0037], ["In", "4c", 0.0548, 0.25, 0.6999], ["As", "4c", 0.0506, 0.25, 0.3666], ["As", "4c", 0.108, 0.25, 0.8897], ["As", "4c", 0.2581, 0.25, 0.6261]], "relaxed_in": "r²SCAN+rVV10", "starting_structure": "a calculated one from the Alexandria database"}, "values": {"refractive_index_at_long_wavelengths": 3.06, "electronic_permittivity": 9.36, "refractive_index_at_589_nm": 3.67, "refractive_index_at_589_nm_by_polarisation": {"along a": 3.65, "along b": 3.56, "along c": 3.8}, "birefringence_at_long_wavelengths": 0.079, "birefringence_at_589_nm": 0.232, "abbe_number": null, "onset_of_direct_absorption_at_1_per_μm_eV": 1.52, "onset_above_band_gap_eV": 0.16, "onset_of_direct_absorption_at_10_per_μm_eV": 2.36, "direct_absorption_at_589_nm_per_μm": 4.2, "efficiency_of_an_ideal_solar_cell_0.5_μm_thick_by_direct_absorption_percent": 27.2}, "ground_state": {"method": "r²SCAN+rVV10", "program": "dft", "energy_above_hull_meV_per_atom": 0, "magnetic_order": "none"}, "notes_on_the_results": {"notes": ["Every transition is moved up by 0.27 eV, which makes the least direct gap 1.36 eV, as in HSE06. That is also its band gap.", "The transition across r²SCAN+rVV10's least direct gap, at Γ, is forbidden or nearly so: its Kane energy 2|p|²/m is under 0.01 eV. The first transition at that point whose mean Kane energy is 1 eV or more lies 0.07 eV higher.", "Some polarisation reaches 1 per μm at 1.46 eV, and at 1.78 eV all of them do, a spread of 0.31 eV. By axis, it is first reached at 1.78 eV along a, 1.48 eV along b and 1.46 eV along c.", "Up to 8 eV, the mean ε₂, smoothed by 0.1 eV, has a peak of 17 at 3.6 eV.", "Light of 589 nm lies above the direct gap, so the index there is the real part of a complex one, which we haven't tested and which can change fast with the wavelength. The mean index rises by 0.5263 from 656 to 486 nm, for an Abbe number of 5.1, which doesn't count, since the crystal absorbs at or near those wavelengths.", "Sunlight (AM1.5G) offers 34.4 mA/cm² above the band gap of 1.36 eV, of which a film 500 nm thick on a mirror, with no reflection at its front, absorbs 28.0. With only the radiative loss of a perfect absorber with that gap, a film's efficiency would be 27.2%.", "Spin–orbit coupling, which is left out, narrows the band gap by 0.09 eV, and may move the onsets by as much.", "The remaining notes are on the crystal's structure and ground state.", "At its size, the gap in r²SCAN+rVV10 is typically 20 to 40% too narrow, by our tests, and can be under half the real one."]}, "run_times": {"this_property": ["HSE06 single point with band energies (28 atoms, 12 k-points, bands at 3 k-points): 46 s on 32 vCPUs (AMD EPYC).", "r²SCAN+rVV10 single point with independent-particle optics (28 atoms, 24 k-points, 365 bands, k·p interpolation between the k-points): 5.8 min on 4 vCPUs (AMD EPYC).", "r²SCAN+rVV10 single point with independent-particle optics (28 atoms, 24 k-points, 1 k-point for the optics, 102 empty bands): 31 s on 16 vCPUs (AMD EPYC).", "Together these used 56 vCPU-minutes."]}}